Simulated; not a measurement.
{"formula": "AgBr", "space_group": "Fm-3m", "property": "Seebeck coefficient against doping and temperature", "of": {"carriers": "electrons"}, "method": {"name": "Boltzmann equation at a constant relaxation time, on r²SCAN's bands with spin–orbit coupling", "program": "Our DFT code and BoltzTraP2 26.3.1", "known_error": "In our only tests with gaps over 1 eV in r²SCAN, on three oxides and TiCoSb, whose gaps reach 2.2 eV, it fell short of all 14 measured coefficients, typically by a third."}, "notes": ["BoltzTraP2 interpolated the bands from 198 k-points that symmetry leaves distinct, and misses further points near the edges by about 1 meV.", "Each mass is that of one parabolic band with as many electrons and the same conductivity or Seebeck coefficient.", "While one sign of carrier conducts, the coefficient depends on how the relaxation time changes with energy, and not on its length. The second set of values has scattering in proportion to the density of states, which in doped crystals missed measurements by more, nearly always falling short, and sometimes had the wrong sign.", "The highest power factor is sought among the dopings of 10¹⁷ to 10²¹ per cm³ that give the coefficient the carriers' own sign, and leave the Fermi level within 0.5 eV of the gap.", "Doping only moves the Fermi level in the static crystal's bands, which is crude at 10²¹ per cm³. Phonon drag and polarons are left out, and whether the crystal can be so doped or so heated isn't calculated.", "The remaining notes are on the crystal's structure and ground state.", "r²SCAN puts Cu's and Ag's filled d levels too high, so such a compound's gap is typically 1 to 2 eV too narrow, and can close."], "caution": "Some of these results are doubtful; see the notes after them.", "structure": {"cell": {"a": 5.786}, "sites": [["Ag", "4a", 0, 0, 0], ["Br", "4b", 0.5, 0.5, 0.5]], "relaxed_in": "r²SCAN", "starting_structure": "a measured one from the Crystallography Open Database"}, "values": {"net_doping_per_cm3": [1e+18, 1e+19, 1e+20, 1e+21], "seebeck_coefficient_microvolt_per_K": {"300 K": [-299, -124, -32, null], "600 K": [-388, -199, -63, null], "900 K": [-441, -249, -91, null]}, "seebeck_coefficient_with_scattering_by_density_of_states_microvolt_per_K": {"300 K": [-252, -89, -18, null], "600 K": [-339, -155, -36, null], "900 K": [-391, -201, -56, null]}, "conductivity_over_relaxation_time_1e18_per_ohm_m_s": {"300 K": [0.13, 1.2, 11, null], "600 K": [0.12, 1.2, 11, null], "900 K": [0.12, 1.2, 11, null]}, "undoped_seebeck_coefficient_microvolt_per_K": {"900 K": -300}, "undoped_seebeck_coefficient_with_scattering_by_density_of_states_microvolt_per_K": {"900 K": -654}, "undoped_conductivity_over_relaxation_time_1e18_per_ohm_m_s": {"900 K": 0.0067}, "undoped_carriers_of_each_sign_per_cm3": {"900 K": 4.3e+16}, "fermi_level_above_the_conduction_band_bottom_eV": {"300 K": [-0.02, 0.07, 0.33, null], "600 K": [-0.1, 0.04, 0.33, null], "900 K": [-0.2, -0.01, 0.31, null]}, "conductivity_mass_in_electron_masses": {"300 K": [0.22, 0.23, 0.25, null], "600 K": [0.23, 0.23, 0.25, null], "900 K": [0.24, 0.24, 0.26, null]}, "seebeck_mass_in_electron_masses": {"300 K": [0.22, 0.22, 0.23, null], "600 K": [0.22, 0.22, 0.23, null], "900 K": [0.22, 0.22, 0.23, null]}, "highest_power_factor_over_relaxation_time_1e10_W_per_m_K2_s": {"300 K": 1.9, "600 K": 5.4, "900 K": 9.7}, "doping_at_that_power_factor_per_cm3": {"300 K": 9e+18, "600 K": 3e+19, "900 K": 5e+19}, "seebeck_coefficient_at_that_power_factor_microvolt_per_K": {"300 K": -132, "600 K": -132, "900 K": -133}, "gap_of_these_bands_eV": 1.21}, "ground_state": {"method": "r²SCAN", "program": "our DFT code", "energy_above_hull_meV_per_atom": 0, "magnetic_order": "none"}, "repeats": [{"of": "Boltzmann transport at a constant relaxation time", "report": ["Where the record gives no value, any figure that this repeat has for it isn't a value either.", "It rests on VASP's bands in r²SCAN, with spin–orbit coupling. Only the bands were repeated. Any amount by which they were moved apart is set by the first code's gaps, and is unchecked. The interpolation, the sums and what is assumed of the scattering are the same for both codes.", "The bands then have a gap of 1.20 eV.", "At the same dopings, the Seebeck coefficients in μV/K are −299, −124, −32 and none at 300 K; −388, −199, −63 and none at 600 K; −441, −249, −91 and none at 900 K.", "Undoped, the coefficient is −300 at 900 K.", "The doped conductivities over the relaxation time, in 10¹⁸/(Ω m s), are 0.13, 1.2, 11 and none at 300 K; 0.12, 1.2, 11 and none at 600 K; 0.12, 1.2, 11 and none at 900 K."], "run_times": {"this_calculation": ["BoltzTraP2, band interpolation and Boltzmann transport (2 atoms, 3 bands, 198 irreducible k-points): 5 s on 4 vCPUs (AMD EPYC).", "BoltzTraP2, band interpolation and search for valleys (2 atoms, 3 bands, 198 irreducible k-points): 4 s on 4 vCPUs (AMD EPYC)."]}}], "notes_on_the_results": {"notes": ["The bands have a gap of 1.21 eV, against a gap of 1.29 eV without spin–orbit coupling.", "Within 0.3 eV of their bottom, the conduction bands have minima at Γ (one valley).", "The undoped values hang on the gap, and the coefficient above all on the assumption that electrons and holes have the same relaxation time. At 900 K they hold only for a perfect crystal, since a real one's defects can outnumber so few carriers. At 300 and 600 K the gap is too wide for the sums to give them.", "A null Seebeck coefficient at one doping is where the Fermi level would lie over 0.5 eV beyond the gap, which wasn't calculated."]}, "run_times": {"this_property": ["Our DFT code, r²SCAN+SOC single point with band energies, 3 runs (2 atoms, 6×6×6 k-mesh): from 5 s (bands at 35 k-points) to 7 s (bands at 114 k-points) on 4 vCPUs (Intel Xeon), summing to 18 s.", "BoltzTraP2, band interpolation and Boltzmann transport (2 atoms, 3 bands, 198 irreducible k-points): 6 s on 4 vCPUs (AMD EPYC).", "BoltzTraP2, band interpolation and search for valleys (2 atoms, 3 bands, 198 irreducible k-points): 4 s on 4 vCPUs (AMD EPYC).", "Together these used 1.9 vCPU-minutes."]}}